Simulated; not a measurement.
{"material": "amorphous SiO₂/largely crystalline HfO₂ with an oxide layer of 75% Pa and 25% In", "family": "dipole layers between amorphous silica and largely crystalline hafnia", "design": {"dopant": "In", "codopant": "Pa", "share": 75}, "added_cations_1e14_per_cm2": {"In": 1.81, "Pa": 5.44}, "method": "Learned potentials made this structure. NEP89 quenched the two films, and PET-MAD relaxed them, and then, with every mass set to 25 u, melted the middle of the stack at 5000 K, held it at 3200 K for 4.5 ps, cooled it to 1400 K in 9 ps and then to 100 K, and relaxed it. r²SCAN at 500 eV (PAW, Γ point, dipole correction) then relaxed it for up to 12 steps, towards 0.12 eV/Å. Atoms tagged 0 stayed where the potentials put them, and those tagged 2 moved as one body. The undoped stacks' and crystalline oxides' values were calculated beforehand in the DFT code, with the same PAW files. A threshold shift is the vacuum step of a blank, which is the same stack with a layer of HfO₂, less this stack's.", "check_against_measurements": "This method missed its check: for six elements, differences between mean shifts were 0.32 V off, where 0.25 was allowed and predicting no change gives 0.44. That supports a large change's direction, and not its size. The other quantities are unchecked. No measured shift was compared for In. No measured shift was compared for Pa.", "limits": "There is no silicon channel, gate metal or fixed charge, and the layer was put at the interface by hand. The potentials have no explicit long-range electrostatics. PET-MAD's energies favour large dipoles more than r²SCAN's do, so it probably exaggerates differences between layers. The slab's free faces can set its gap. The melt's height is fixed by an assumed volume for each oxide, which the added thickness mostly repeats.", "note": "This is one small glass. Its step scatters from glass to glass by 0.6 to 1.2 V, depending on the layer, so only the mean of many is a prediction. A state's shares are as the DFT code divides it among the atoms, and another division would give other shares.", "zero_of_the_shifts": "The blank only adds HfO₂ to HfO₂, which should shift nothing, yet its vacuum step lies 0.26 ± 0.05 V from that of the stack with no layer, for an unknown cause. So the zero of these shifts is unsure by about that much, and those from the blank were mostly more negative than the measured ones. This layer's mean shift is negative from the blank and positive from the stack with no layer, so the calculation doesn't show which way it moves a threshold.", "threshold_shift_of_all_cells_V": {"mean": -0.176, "standard_error": 0.06, "cells": 127, "mean_from_the_stack_with_no_layer": 0.085}, "r2SCAN": {"vacuum_step_hafnia_less_silica_eV": -1.217, "slab_gap_eV": 2.803, "highest_filled_state_shares": {"Si": 0.0, "O": 0.94, "Hf": 0.04, "Pa": 0.02, "In": 0.0}, "lowest_empty_state_shares": {"Si": 0.0, "O": 0.11, "Hf": 0.0, "Pa": 0.89, "In": 0.0}, "threshold_shift_V": 0.596, "largest_force_left_eV_per_angstrom": 0.1, "dopants": {"In": {"effective_coordination_number": 5.23, "oxygen_bond_angstrom": 2.145, "share_of_its_oxygens_on_Si": 0.78, "share_of_its_oxygens_on_Hf": 0.11}, "Pa": {"effective_coordination_number": 5.24, "oxygen_bond_angstrom": 2.183, "share_of_its_oxygens_on_Si": 0.3, "share_of_its_oxygens_on_Hf": 0.56}}, "Si_O_Si_bridges": 41, "oxygens_on_one_Si": 14, "O_O_bonds": 0}, "structure_from_the_learned_potentials": {"cell_angstrom": [10.5, 10.5, 30.0], "elements": "Si O O Si Si O O O O Si O O O Si O Si O Si O O O O Si O Si Si Si Si O O Si O O O Si Si Si Si O O O O Si O O O Si O O O O O O O O Si O O O O O O O O O Si O Si O Si O Si O O O Hf O O Hf O Hf Hf Hf O O Hf Hf O Hf O O O Hf O Hf O O O O O Hf Hf O O Hf O Hf O O O O O O Hf Hf O O Hf O O O O O Hf O Hf O O O Hf O Hf O O O Hf Hf O O Hf O O O O O O Pa Pa O O O O In O O O Pa O Pa O Pa Pa O In O O O O O O", "tags": "01111010111010101101110001110011001101001000010100111111110111100010000121221121212121122221121111212221221111211112212212112222221221121211212111111111111111111111111111", "positions_angstrom": [[6.169, 8.598, 8.638], [1.044, 9.567, 12.496], [10.163, 3.188, 9.75], [10.054, 8.959, 12.146], [7.38, 5.511, 11.313], [3.147, 6.063, 6.878], [2.206, 7.265, 11.566], [7.966, 6.501, 6.135], [5.564, 8.194, 10.098], [8.019, 0.666, 11.56], [5.973, 5.094, 10.646], [3.481, 0.656, 8.298], [4.367, 3.446, 11.873], [1.668, 5.991, 7.569], [6.658, 10.292, 11.232], [1.436, 3.488, 6.269], [2.833, 8.016, 14.002], [0.502, 2.775, 14.01], [7.749, 8.847, 8.829], [0.314, 3.565, 19.153], [4.996, 1.37, 10.273], [9.639, 7.749, 13.1], [9.06, 3.06, 6.615], [9.16, 4.525, 7.259], [2.323, 1.757, 8.486], [10.166, 3.998, 11.113], [4.551, 5.002, 11.438], [1.983, 6.068, 10.529], [2.502, 4.258, 5.256], [5.231, 5.897, 5.478], [8.747, 7.796, 9.618], [8.602, 4.43, 11.25], [0.892, 1.212, 9.007], [1.892, 6.64, 9.048], [5.83, 8.92, 11.554], [9.513, 5.545, 16.209], [6.396, 6.218, 6.622], [3.423, 7.541, 12.596], [6.425, 4.864, 7.56], [9.197, 1.808, 7.648], [7.096, 5.435, 12.911], [5.918, 7.503, 7.478], [6.14, 3.351, 6.982], [2.119, 2.193, 6.933], [5.834, 2.175, 8.052], [2.857, 2.71, 9.708], [3.899, 4.96, 5.906], [1.245, 1.368, 14.176], [10.445, 3.09, 5.675], [4.702, 3.563, 6.233], [4.222, 8.95, 12.086], [3.0, 1.198, 11.935], [0.684, 5.227, 10.995], [8.89, 5.299, 14.723], [4.379, 6.2, 12.558], [3.796, 2.209, 10.972], [3.338, 5.22, 10.419], [8.79, 1.031, 10.145], [7.493, 2.953, 6.1], [3.212, 5.784, 15.51], [7.898, 6.884, 10.677], [9.882, 8.523, 10.519], [10.435, 3.147, 12.486], [9.209, 6.753, 8.466], [0.376, 6.528, 6.648], [5.028, 0.92, 8.717], [9.035, 10.218, 12.381], [9.854, 1.72, 9.131], [5.696, 10.062, 8.217], [9.309, 6.097, 7.018], [1.32, 4.409, 7.629], [1.952, 4.819, 15.699], [7.367, 10.157, 22.926], [3.384, 6.514, 18.685], [2.113, 2.422, 24.692], [5.618, 3.793, 23.216], [9.605, 1.009, 17.783], [2.358, 3.829, 16.946], [3.869, 6.377, 24.319], [4.284, 1.39, 14.48], [2.117, 3.792, 23.219], [5.617, 10.048, 19.296], [9.116, 9.044, 23.219], [3.726, 9.163, 19.433], [5.62, 5.232, 24.742], [7.29, 2.15, 20.626], [0.364, 7.61, 20.606], [7.366, 7.632, 22.735], [0.369, 6.378, 24.319], [0.364, 7.63, 22.734], [9.117, 7.673, 24.692], [5.727, 8.789, 20.998], [2.244, 10.139, 18.531], [5.619, 10.482, 24.742], [7.082, 7.437, 17.343], [4.196, 1.066, 18.813], [9.122, 8.84, 21.04], [6.565, 7.757, 15.428], [2.114, 7.672, 24.694], [2.473, 0.825, 16.893], [2.116, 9.042, 23.22], [7.369, 6.378, 24.318], [3.862, 7.63, 22.736], [7.572, 8.691, 19.016], [0.367, 1.129, 24.317], [0.367, 10.156, 22.928], [0.436, 2.265, 20.675], [0.211, 6.226, 19.011], [2.027, 8.698, 21.171], [7.008, 2.68, 15.182], [0.363, 2.38, 22.732], [2.069, 6.225, 20.828], [9.088, 3.56, 21.092], [9.126, 4.835, 19.444], [7.345, 7.356, 20.645], [9.117, 10.482, 24.742], [3.86, 2.38, 22.733], [5.752, 4.777, 18.916], [0.369, 4.908, 22.929], [2.118, 10.481, 24.743], [3.876, 3.766, 19.205], [5.614, 2.423, 24.688], [2.137, 3.45, 21.119], [3.742, 7.492, 20.576], [2.12, 5.23, 24.744], [3.868, 1.129, 24.317], [9.114, 2.423, 24.688], [3.867, 4.907, 22.929], [5.615, 7.673, 24.69], [9.117, 3.794, 23.216], [5.62, 6.079, 17.341], [7.368, 1.13, 24.315], [3.866, 10.156, 22.929], [9.25, 1.059, 20.656], [5.581, 0.989, 20.886], [5.616, 9.044, 23.218], [3.916, 2.236, 20.57], [7.363, 2.382, 22.732], [7.526, 6.07, 18.969], [9.086, 10.133, 19.292], [9.118, 5.232, 24.742], [0.42, 9.219, 19.064], [7.368, 4.909, 22.926], [0.649, 5.629, 16.228], [5.481, 3.451, 17.269], [8.053, 0.217, 15.509], [2.02, 4.993, 19.018], [2.656, 10.442, 13.58], [7.295, 0.777, 19.006], [7.54, 1.858, 12.547], [9.659, 2.709, 14.91], [5.82, 0.86, 16.655], [8.059, 3.608, 13.626], [1.557, 3.95, 14.387], [8.916, 6.98, 16.659], [9.099, 6.293, 20.924], [4.082, 7.664, 16.19], [2.577, 8.667, 17.029], [6.194, 0.219, 14.682], [1.927, 1.091, 20.044], [8.24, 2.081, 16.712], [4.033, 2.165, 16.774], [9.037, 4.361, 17.248], [7.902, 7.14, 13.967], [5.476, 8.802, 17.583], [4.538, 9.499, 14.945], [7.43, 3.504, 19.099], [5.492, 6.294, 20.429], [6.575, 8.347, 12.829], [5.647, 3.51, 21.009]]}, "structure_after_r2SCAN": {"cell_angstrom": [10.5, 10.5, 30.0], "elements": "Si O O Si Si O O O O Si O O O Si O Si O Si O O O O Si O Si Si Si Si O O Si O O O Si Si Si Si O O O O Si O O O Si O O O O O O O O Si O O O O O O O O O Si O Si O Si O Si O O O Hf O O Hf O Hf Hf Hf O O Hf Hf O Hf O O O Hf O Hf O O O O O Hf Hf O O Hf O Hf O O O O O O Hf Hf O O Hf O O O O O Hf O Hf O O O Hf O Hf O O O Hf Hf O O Hf O O O O O O Pa Pa O O O O In O O O Pa O Pa O Pa Pa O In O O O O O O", "tags": "01111010111010101101110001110011001101001000010100111111110111100010000121221121212121122221121111212221221111211112212212112222221221121211212111111111111111111111111111", "positions_angstrom": [[6.169, 8.598, 8.638], [1.086, 9.544, 12.497], [10.122, 3.21, 9.698], [10.089, 8.956, 12.125], [7.382, 5.479, 11.288], [3.147, 6.063, 6.878], [2.22, 7.237, 11.54], [7.966, 6.501, 6.135], [5.571, 8.164, 10.088], [8.038, 0.644, 11.523], [5.998, 5.031, 10.583], [3.481, 0.656, 8.298], [4.361, 3.434, 11.874], [1.668, 5.991, 7.569], [6.672, 10.28, 11.202], [1.436, 3.488, 6.269], [2.904, 7.977, 13.959], [0.487, 2.723, 13.932], [7.749, 8.847, 8.829], [0.365, 3.512, 18.99], [5.004, 1.363, 10.274], [9.685, 7.751, 13.085], [9.06, 3.06, 6.615], [9.16, 4.525, 7.259], [2.323, 1.757, 8.486], [10.183, 3.975, 11.085], [4.577, 4.971, 11.381], [2.002, 6.034, 10.51], [2.502, 4.258, 5.256], [5.231, 5.897, 5.478], [8.746, 7.791, 9.616], [8.629, 4.42, 11.298], [0.892, 1.212, 9.007], [1.892, 6.64, 9.048], [5.843, 8.914, 11.524], [9.561, 5.514, 16.057], [6.396, 6.218, 6.622], [3.457, 7.523, 12.53], [6.425, 4.864, 7.56], [9.197, 1.808, 7.648], [7.037, 5.411, 12.874], [5.918, 7.503, 7.478], [6.14, 3.351, 6.982], [2.119, 2.193, 6.933], [5.834, 2.175, 8.052], [2.844, 2.679, 9.743], [3.899, 4.96, 5.906], [1.251, 1.322, 14.105], [10.445, 3.09, 5.675], [4.702, 3.563, 6.233], [4.235, 8.946, 12.045], [3.069, 1.139, 11.985], [0.708, 5.198, 10.988], [8.943, 5.273, 14.571], [4.422, 6.198, 12.472], [3.798, 2.175, 10.992], [3.36, 5.192, 10.366], [8.804, 1.004, 10.122], [7.493, 2.953, 6.1], [3.24, 5.743, 15.35], [7.905, 6.863, 10.675], [9.891, 8.52, 10.507], [10.476, 3.04, 12.388], [9.209, 6.753, 8.466], [0.376, 6.528, 6.648], [5.028, 0.92, 8.717], [9.062, 10.214, 12.357], [9.854, 1.72, 9.131], [5.696, 10.062, 8.217], [9.309, 6.097, 7.018], [1.32, 4.409, 7.629], [1.982, 4.775, 15.545], [7.408, 10.079, 22.739], [3.461, 6.414, 18.504], [2.155, 2.344, 24.504], [5.659, 3.715, 23.029], [9.643, 1.017, 17.693], [2.41, 3.786, 16.782], [3.91, 6.299, 24.132], [4.325, 1.382, 14.479], [2.158, 3.714, 23.032], [5.654, 9.977, 19.12], [9.158, 8.965, 23.032], [3.765, 9.105, 19.267], [5.661, 5.153, 24.555], [7.343, 2.077, 20.455], [0.414, 7.536, 20.426], [7.407, 7.553, 22.548], [0.41, 6.3, 24.132], [0.405, 7.552, 22.547], [9.158, 7.595, 24.505], [5.777, 8.72, 20.813], [2.272, 10.049, 18.336], [5.66, 10.404, 24.555], [7.147, 7.372, 17.208], [4.237, 0.991, 18.633], [9.176, 8.768, 20.862], [6.564, 7.714, 15.322], [2.155, 7.594, 24.507], [2.514, 0.775, 16.719], [2.157, 8.964, 23.033], [7.41, 6.3, 24.131], [3.903, 7.552, 22.548], [7.637, 8.624, 18.848], [0.408, 1.051, 24.13], [0.408, 10.078, 22.741], [0.474, 2.186, 20.489], [0.282, 6.137, 18.856], [2.063, 8.636, 20.977], [7.031, 2.515, 15.064], [0.404, 2.302, 22.545], [2.134, 6.162, 20.645], [9.127, 3.481, 20.911], [9.184, 4.77, 19.274], [7.387, 7.281, 20.476], [9.158, 10.403, 24.555], [3.902, 2.302, 22.546], [5.801, 4.697, 18.722], [0.41, 4.829, 22.742], [2.159, 10.402, 24.556], [3.924, 3.641, 18.972], [5.656, 2.345, 24.501], [2.187, 3.391, 20.905], [3.793, 7.426, 20.386], [2.161, 5.152, 24.557], [3.909, 1.051, 24.13], [9.156, 2.345, 24.501], [3.909, 4.828, 22.742], [5.656, 7.594, 24.503], [9.159, 3.716, 23.029], [5.665, 6.023, 17.15], [7.409, 1.051, 24.128], [3.908, 10.078, 22.742], [9.296, 0.975, 20.514], [5.621, 0.918, 20.71], [5.658, 8.966, 23.031], [3.962, 2.152, 20.391], [7.404, 2.304, 22.545], [7.559, 5.984, 18.798], [9.14, 10.062, 19.139], [9.16, 5.154, 24.555], [0.454, 9.144, 18.878], [7.409, 4.831, 22.739], [0.692, 5.59, 16.084], [5.634, 3.369, 17.118], [8.05, 0.137, 15.517], [2.082, 4.901, 18.884], [2.673, 10.391, 13.632], [7.344, 0.71, 18.83], [7.541, 1.835, 12.488], [9.656, 2.687, 14.84], [5.859, 0.782, 16.555], [8.056, 3.576, 13.567], [1.563, 3.906, 14.248], [8.978, 6.961, 16.49], [9.138, 6.222, 20.745], [4.155, 7.577, 16.066], [2.625, 8.596, 16.872], [6.254, 0.189, 14.591], [1.958, 1.018, 19.854], [8.182, 2.029, 16.704], [4.089, 2.128, 16.674], [9.069, 4.346, 17.095], [7.929, 7.112, 13.875], [5.512, 8.681, 17.467], [4.586, 9.476, 14.855], [7.512, 3.409, 18.912], [5.541, 6.229, 20.252], [6.61, 8.376, 12.801], [5.692, 3.438, 20.802]]}, "run_times": ["melt and quench of 2 cells with the learned potential PET-MAD, 64 runs (170 atoms): 4,447 to 6,312 s each on 4 vCPUs (AMD EPYC).", "r²SCAN relaxation, 128 runs (170 atoms): 335 to 3,341 s each on 16 vCPUs (AMD EPYC, Intel Xeon).", "HSE06 single point, 4 runs (170 atoms): 583 to 734 s each on 16 vCPUs (AMD EPYC)."]}